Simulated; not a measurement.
{"material": "amorphous SiO₂/largely crystalline HfO₂ with an oxide layer of 75% Ta and 25% B", "family": "dipole layers between amorphous silica and largely crystalline hafnia", "design": {"dopant": "Ta", "codopant": "B", "share": 25}, "added_cations_1e14_per_cm2": {"B": 1.81, "Ta": 5.44}, "method": "Learned potentials made this structure. NEP89 quenched the two films, and PET-MAD relaxed them, and then, with every mass set to 25 u, melted the middle of the stack at 5000 K, held it at 3200 K for 4.5 ps, cooled it to 1400 K in 9 ps and then to 100 K, and relaxed it. r²SCAN at 500 eV (PAW, Γ point, dipole correction) then relaxed it for up to 12 steps, towards 0.12 eV/Å. Atoms tagged 0 stayed where the potentials put them, and those tagged 2 moved as one body. The undoped stacks' and crystalline oxides' values were calculated beforehand in the DFT code, with the same PAW files. A threshold shift is the vacuum step of a blank, which is the same stack with a layer of HfO₂, less this stack's.", "check_against_measurements": "This method missed its check: for six elements, differences between mean shifts were 0.32 V off, where 0.25 was allowed and predicting no change gives 0.44. That supports a large change's direction, and not its size. The other quantities are unchecked.", "limits": "There is no silicon channel, gate metal or fixed charge, and the layer was put at the interface by hand. The potentials have no explicit long-range electrostatics. PET-MAD's energies favour large dipoles more than r²SCAN's do, so it probably exaggerates differences between layers. The slab's free faces can set its gap. The melt's height is fixed by an assumed volume for each oxide, which the added thickness mostly repeats.", "note": "This is one small glass. Its step scatters from glass to glass by 0.6 to 1.2 V, depending on the layer, so only the mean of many is a prediction. A state's shares are as the DFT code divides it among the atoms, and another division would give other shares.", "zero_of_the_shifts": "The blank only adds HfO₂ to HfO₂, which should shift nothing, yet its vacuum step lies 0.26 ± 0.05 V from that of the stack with no layer, for an unknown cause. So the zero of these shifts is unsure by about that much, and those from the blank were mostly more negative than the measured ones. This layer's mean shift is negative from the blank and positive from the stack with no layer, so the calculation doesn't show which way it moves a threshold.", "threshold_shift_of_all_cells_V": {"mean": -0.189, "standard_error": 0.071, "cells": 127, "mean_from_the_stack_with_no_layer": 0.075}, "r2SCAN": {"vacuum_step_hafnia_less_silica_eV": -0.475, "slab_gap_eV": 3.789, "highest_filled_state_shares": {"Si": 0.0, "O": 0.95, "Hf": 0.05, "Ta": 0.0, "B": 0.0}, "lowest_empty_state_shares": {"Si": 0.01, "O": 0.33, "Hf": 0.03, "Ta": 0.62, "B": 0.0}, "threshold_shift_V": -1.303, "largest_force_left_eV_per_angstrom": 0.14, "dopants": {"B": {"effective_coordination_number": 3.0, "oxygen_bond_angstrom": 1.367, "share_of_its_oxygens_on_Si": 0.33, "share_of_its_oxygens_on_Hf": 0.5}, "Ta": {"effective_coordination_number": 4.69, "oxygen_bond_angstrom": 1.903, "share_of_its_oxygens_on_Si": 0.35, "share_of_its_oxygens_on_Hf": 0.43}}, "Si_O_Si_bridges": 41, "oxygens_on_one_Si": 13, "O_O_bonds": 0}, "structure_from_the_learned_potentials": {"cell_angstrom": [10.5, 10.5, 29.0], "elements": "Si O O Si O O O O O O O O O O Si O O O O Si O Si O Si O O O Si O O Si O Si Si O O O O O Si O O Si Si Si Si Si O O O O O O Si Si O O O Si Si Si Si O O O O O O Si Si O O O O O Hf O O Hf Hf O O O Hf Hf O Hf O Hf O O Hf O O O O O O O O O O Hf Hf O Hf O Hf Hf Hf O O Hf O O O O O O O O Hf O O O O O O Hf O O Hf O Hf Hf O Hf O Hf Hf Hf O O O Ta Ta O O O O O O B Ta O O O Ta Ta O O O O O O B O Ta O O", "tags": "01100000110010110111111101010010011001101110101111100110110000110000011012222112121222122211122222122121112111112111221112112121122211112221212211111111111111111111111111", "positions_angstrom": [[5.218, 5.362, 7.804], [2.84, 7.833, 11.488], [10.45, 1.957, 8.831], [4.324, 3.213, 5.915], [1.137, 1.319, 5.731], [6.629, 0.207, 5.934], [0.399, 10.289, 7.885], [4.559, 6.758, 7.245], [3.418, 4.93, 11.361], [5.1, 0.54, 12.882], [2.836, 3.386, 5.273], [2.194, 7.564, 6.461], [0.978, 8.472, 9.782], [7.838, 1.337, 8.051], [1.56, 2.156, 8.976], [8.411, 3.607, 9.115], [4.456, 1.588, 6.044], [9.035, 9.195, 9.673], [7.908, 7.893, 12.044], [9.715, 1.126, 12.145], [5.267, 5.18, 9.376], [3.848, 10.31, 9.019], [2.613, 0.904, 9.011], [5.525, 3.612, 13.3], [0.028, 6.51, 5.313], [9.26, 10.068, 12.183], [10.154, 7.907, 7.466], [1.397, 7.371, 10.88], [5.563, 3.87, 5.039], [4.366, 4.037, 7.338], [1.238, 0.997, 14.273], [4.326, 9.26, 6.092], [7.028, 4.199, 5.741], [8.683, 5.132, 8.72], [0.367, 7.181, 12.129], [3.38, 8.829, 8.457], [7.637, 2.713, 5.949], [4.29, 10.228, 10.544], [4.301, 2.764, 13.957], [1.472, 2.885, 6.01], [1.453, 5.916, 10.123], [6.816, 9.942, 11.076], [5.332, 9.944, 11.731], [0.607, 7.782, 6.143], [1.88, 4.589, 10.987], [0.201, 0.11, 6.264], [8.289, 9.223, 11.166], [5.666, 5.133, 13.809], [0.805, 1.152, 12.662], [5.782, 6.259, 11.536], [2.81, 5.638, 16.529], [1.792, 2.91, 7.601], [9.182, 0.542, 5.952], [4.988, 4.987, 10.955], [8.88, 2.044, 9.175], [9.522, 5.233, 7.362], [9.169, 2.166, 13.229], [1.818, 3.175, 10.208], [10.381, 8.952, 8.698], [7.81, 1.194, 6.449], [5.103, 0.162, 6.485], [3.623, 8.076, 7.032], [8.42, 6.283, 9.671], [8.978, 1.591, 10.735], [5.194, 0.178, 8.093], [0.514, 9.245, 5.428], [6.644, 5.122, 7.036], [0.252, 3.848, 5.537], [9.777, 5.136, 5.775], [4.422, 1.148, 14.233], [0.862, 4.567, 12.266], [8.309, 4.967, 5.053], [3.872, 10.048, 20.199], [5.477, 8.458, 22.136], [5.478, 5.74, 21.952], [1.98, 6.994, 23.533], [1.979, 5.74, 21.952], [3.899, 8.275, 16.577], [9.305, 5.259, 19.171], [5.475, 1.738, 23.525], [7.584, 9.658, 20.221], [3.725, 0.446, 23.89], [1.118, 8.056, 16.274], [7.226, 9.576, 22.422], [0.227, 4.331, 22.439], [1.974, 3.214, 22.143], [4.421, 8.901, 18.418], [7.223, 2.886, 23.959], [8.974, 1.739, 23.528], [8.976, 3.217, 22.147], [0.744, 2.116, 15.382], [5.334, 5.615, 19.642], [6.525, 8.792, 17.582], [7.226, 8.14, 23.956], [1.97, 0.49, 21.938], [8.981, 5.745, 21.958], [8.973, 0.492, 21.939], [1.979, 8.461, 22.135], [0.263, 4.438, 20.284], [0.224, 2.885, 23.961], [5.475, 0.488, 21.938], [0.098, 9.752, 20.18], [3.726, 4.328, 22.432], [1.968, 3.556, 19.614], [7.343, 4.316, 15.843], [7.913, 8.141, 18.96], [3.728, 8.142, 23.954], [0.601, 7.958, 18.354], [6.929, 0.183, 16.67], [10.366, 1.84, 17.288], [5.512, 5.666, 17.598], [9.718, 3.817, 17.653], [5.477, 6.992, 23.534], [0.559, 5.975, 17.953], [4.472, 7.328, 19.498], [3.578, 4.572, 20.241], [7.223, 0.444, 23.895], [3.73, 5.697, 23.907], [1.156, 0.404, 17.718], [7.057, 6.675, 19.834], [3.106, 1.896, 19.772], [3.728, 9.577, 22.418], [7.62, 4.217, 20.032], [9.579, 7.356, 14.474], [7.228, 5.697, 23.912], [8.642, 0.665, 17.997], [8.978, 8.463, 22.144], [9.689, 7.23, 19.613], [9.032, 0.718, 19.937], [5.477, 3.213, 22.14], [0.235, 5.698, 23.915], [1.973, 1.738, 23.526], [2.316, 8.844, 18.768], [5.063, 1.275, 19.955], [1.828, 0.214, 19.592], [8.242, 6.332, 17.513], [0.228, 9.579, 22.42], [0.222, 0.444, 23.895], [8.98, 6.996, 23.54], [0.899, 4.702, 16.452], [7.226, 4.331, 22.437], [5.406, 0.398, 18.251], [3.724, 2.886, 23.956], [0.232, 8.142, 23.954], [6.955, 6.542, 13.003], [2.709, 7.219, 15.603], [7.227, 1.842, 20.108], [5.409, 0.731, 15.473], [8.472, 1.794, 15.948], [8.419, 5.36, 13.036], [6.767, 7.15, 14.829], [1.271, 5.932, 14.676], [3.667, 7.94, 12.571], [6.838, 5.969, 16.361], [5.619, 3.26, 19.263], [9.898, 4.425, 14.905], [3.306, 7.506, 13.814], [9.768, 8.866, 15.488], [8.433, 3.114, 14.673], [6.822, 2.796, 13.771], [8.092, 9.667, 15.386], [9.475, 8.701, 17.426], [4.916, 8.525, 12.45], [5.557, 3.633, 11.65], [0.396, 10.152, 14.732], [6.886, 3.112, 19.72], [2.845, 0.69, 14.379], [10.378, 5.808, 13.397], [0.235, 1.849, 19.577], [1.723, 3.311, 17.665]]}, "structure_after_r2SCAN": {"cell_angstrom": [10.5, 10.5, 29.0], "elements": "Si O O Si O O O O O O O O O O Si O O O O Si O Si O Si O O O Si O O Si O Si Si O O O O O Si O O Si Si Si Si Si O O O O O O Si Si O O O Si Si Si Si O O O O O O Si Si O O O O O Hf O O Hf Hf O O O Hf Hf O Hf O Hf O O Hf O O O O O O O O O O Hf Hf O Hf O Hf Hf Hf O O Hf O O O O O O O O Hf O O O O O O Hf O O Hf O Hf Hf O Hf O Hf Hf Hf O O O Ta Ta O O O O O O B Ta O O O Ta Ta O O O O O O B O Ta O O", "tags": "01100000110010110111111101010010011001101110101111100110110000110000011012222112121222122211122222122121112111112111221112112121122211112221212211111111111111111111111111", "positions_angstrom": [[5.218, 5.362, 7.804], [3.032, 7.811, 11.226], [10.434, 1.997, 8.782], [4.324, 3.213, 5.915], [1.137, 1.319, 5.731], [6.629, 0.207, 5.934], [0.399, 10.289, 7.885], [4.559, 6.758, 7.245], [3.398, 4.857, 11.365], [5.2, 0.684, 12.728], [2.836, 3.386, 5.273], [2.194, 7.564, 6.461], [1.031, 8.47, 9.702], [7.838, 1.337, 8.051], [1.549, 2.113, 8.936], [8.377, 3.633, 9.088], [4.456, 1.588, 6.044], [9.059, 9.221, 9.631], [7.945, 7.945, 11.888], [9.786, 1.152, 12.021], [5.247, 5.187, 9.386], [3.836, 10.314, 8.987], [2.582, 0.86, 8.935], [5.692, 3.573, 13.314], [0.028, 6.51, 5.313], [9.277, 10.11, 12.146], [10.154, 7.907, 7.466], [1.561, 7.338, 10.71], [5.563, 3.87, 5.039], [4.366, 4.037, 7.338], [1.353, 1.035, 14.048], [4.326, 9.26, 6.092], [7.028, 4.199, 5.741], [8.547, 5.156, 8.632], [0.538, 7.155, 11.946], [3.38, 8.829, 8.457], [7.637, 2.713, 5.949], [4.281, 10.306, 10.503], [4.437, 2.796, 13.991], [1.472, 2.885, 6.01], [1.604, 5.89, 9.924], [6.853, 10.032, 10.957], [5.382, 10.045, 11.63], [0.607, 7.782, 6.143], [1.902, 4.554, 10.839], [0.201, 0.11, 6.264], [8.306, 9.31, 11.093], [5.922, 5.055, 13.958], [0.902, 1.101, 12.444], [5.634, 6.284, 11.635], [2.938, 5.46, 16.157], [1.792, 2.91, 7.601], [9.182, 0.542, 5.952], [4.956, 4.989, 10.965], [8.867, 2.076, 9.13], [9.522, 5.233, 7.362], [9.371, 2.32, 13.009], [1.898, 3.112, 10.141], [10.381, 8.952, 8.698], [7.81, 1.194, 6.449], [5.103, 0.162, 6.485], [3.623, 8.076, 7.032], [8.103, 6.336, 9.475], [8.96, 1.549, 10.648], [5.194, 0.178, 8.093], [0.514, 9.245, 5.428], [6.644, 5.122, 7.036], [0.252, 3.848, 5.537], [9.777, 5.136, 5.775], [4.514, 1.159, 14.12], [0.764, 4.506, 11.987], [8.309, 4.967, 5.053], [3.944, 9.852, 19.847], [5.549, 8.264, 21.762], [5.55, 5.546, 21.578], [2.052, 6.8, 23.16], [2.052, 5.546, 21.578], [3.982, 8.12, 16.236], [9.42, 5.015, 18.693], [5.547, 1.544, 23.151], [7.67, 9.454, 19.85], [3.797, 0.252, 23.516], [1.224, 7.952, 15.893], [7.298, 9.382, 22.048], [0.3, 4.137, 22.066], [2.046, 3.02, 21.769], [4.483, 8.717, 18.086], [7.296, 2.692, 23.586], [9.046, 1.545, 23.154], [9.049, 3.023, 21.773], [0.938, 2.265, 15.073], [5.374, 5.444, 19.284], [6.596, 8.63, 17.26], [7.298, 7.946, 23.582], [2.042, 0.296, 21.565], [9.053, 5.551, 21.584], [9.046, 0.298, 21.565], [2.051, 8.267, 21.762], [0.325, 4.23, 19.897], [0.297, 2.691, 23.587], [5.547, 0.294, 21.564], [0.169, 9.563, 19.808], [3.799, 4.134, 22.058], [2.06, 3.356, 19.309], [7.377, 3.92, 15.851], [7.977, 7.897, 18.605], [3.801, 7.948, 23.581], [0.687, 7.714, 17.957], [7.01, -0.017, 16.428], [10.522, 1.639, 16.994], [5.501, 5.533, 17.232], [9.841, 3.581, 17.232], [5.55, 6.798, 23.161], [0.622, 5.765, 17.484], [4.469, 7.128, 19.139], [3.661, 4.385, 19.894], [7.296, 0.25, 23.521], [3.802, 5.503, 23.533], [1.401, 0.281, 17.337], [7.053, 6.525, 19.518], [3.188, 1.697, 19.452], [3.8, 9.383, 22.044], [7.734, 4.04, 19.579], [9.68, 7.353, 14.142], [7.3, 5.503, 23.538], [8.714, 0.474, 17.655], [9.05, 8.269, 21.77], [9.756, 6.989, 19.194], [9.097, 0.513, 19.583], [5.55, 3.019, 21.766], [0.307, 5.504, 23.541], [2.046, 1.544, 23.153], [2.37, 8.634, 18.416], [5.142, 1.119, 19.621], [1.922, 0.002, 19.239], [8.22, 6.106, 17.148], [0.301, 9.385, 22.046], [0.294, 0.25, 23.521], [9.052, 6.802, 23.166], [1.085, 4.437, 16.027], [7.299, 4.137, 22.063], [5.487, 0.205, 17.959], [3.797, 2.692, 23.582], [0.304, 7.948, 23.58], [7.052, 6.602, 12.861], [2.801, 7.059, 15.266], [7.307, 1.68, 19.737], [5.49, 0.633, 15.298], [8.776, 1.532, 15.606], [8.446, 5.376, 12.734], [6.94, 7.135, 14.662], [1.366, 5.777, 14.338], [3.825, 7.896, 12.339], [6.812, 5.664, 15.987], [5.693, 3.094, 18.878], [9.871, 4.474, 14.677], [3.467, 7.297, 13.504], [9.848, 8.848, 15.191], [8.562, 3.012, 14.575], [6.976, 2.665, 13.612], [8.147, 9.538, 15.06], [9.563, 8.537, 17.079], [4.994, 8.635, 12.352], [5.62, 3.698, 11.678], [0.45, 10.284, 14.63], [6.968, 2.946, 19.314], [2.94, 0.688, 14.166], [10.392, 5.775, 13.15], [0.309, 1.632, 19.189], [1.858, 3.142, 17.382]]}, "run_times": ["melt and quench of 2 cells with the learned potential PET-MAD, 64 runs (170 atoms): 2,229 to 7,857 s each on 4 vCPUs (AMD EPYC, Intel Xeon).", "r²SCAN relaxation, 128 runs (170 atoms): 117 to 1,176 s each on 16 vCPUs (AMD EPYC, Intel Xeon).", "HSE06 single point, 4 runs (170 atoms): 427 to 1,407 s each on 16 vCPUs (AMD EPYC, Intel Xeon)."]}